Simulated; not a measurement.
{"formula": "CaLa3Pt2", "space_group": "Pmc2_1", "property": "orbital make-up of the electronic states", "method": {"name": "r²SCAN, with Löwdin's projections of the states", "program": "our DFT code", "known_error": "In our tests on 61 crystals, our DFT code and VASP agreed within 0.05 eV on a centre and 1 point on a share nine times in ten, but another choice of orbitals often changes a share by 10 to 60% of itself, and typically moves a centre by 0.1 eV, or by 0.3 for an early metal's d and 0.7 for a metal's p."}, "notes": ["Our DFT code projects the states on free atoms' orbitals, made orthogonal by Löwdin's method, and our own script averages over energy, so counts and shares are approximate.", "A shell's centre is the mean energy of the middle 80% of its filled states, over all its element's atoms, and its marks are the means around their 10% and 90% points. Its count includes its share of the bonds, so a formally empty shell has one too.", "Energies are from the Fermi level, and states are counted down to −12 eV, or −17 for La 5d. A shell may have gaps between its marks, so its centre is a mean and needn't be a level. Weight in a distant band can pull a mark far out, and the centre too.", "Densities of states are of both spins, and are converged to about 5%, except beside narrow peaks and in dips. Those at the Fermi level are averaged over about 0.1 eV, so beside a steep edge they take in its tail.", "The rest of the states lies in shells that aren't named, such as most elements' outer s, or in no orbital, as between the atoms. Most metals' empty p shells aren't projected on, so their neighbours' counts and shares take in part of that weight.", "The empty d shell of Ca is projected on for the shares, and not for the counts.", "The d shells of Ca and La are wide enough to take in part of the neighbours' states, so their weight in the filled states and at the Fermi level can be too high.", "The f shell of La is empty in the free atom, so its count is mixed in from other states, and its weight in the filled states and at the Fermi level depends much on the projection.", "These states are calculated without spin–orbit coupling, which would split Pt 5d."], "values": {"filled_shells": {"La 5d": {"electrons_per_atom": 2.4, "centre_eV": -1.93, "lower_mark_eV": -4.0, "upper_mark_eV": -0.2}, "La 4f": {"electrons_per_atom": 0.2, "centre_eV": -2.22, "lower_mark_eV": -3.8, "upper_mark_eV": -0.2}, "Pt 5d": {"electrons_per_atom": 8.9, "centre_eV": -3.43, "lower_mark_eV": -3.8, "upper_mark_eV": -3.1}}, "states_at_the_fermi_level_per_eV_per_atom": 0.87, "mean_states_per_eV_per_atom_in_ranges_from_the_fermi_level": {"−1.5 to 0 eV": 0.74, "−0.3 to 0 eV": 0.81, "0 to 0.3 eV": 1.06, "0 to 1.5 eV": 1.05}, "shares_at_the_fermi_level_percent": {"La 5d": 59, "Ca 3d": 9, "La 4f": 6, "Pt 5d": 6, "the rest": 20}, "states_at_the_fermi_level_per_eV_per_atom_of_its_element": {"Ca 3d": 0.47, "La 5d": 1.03, "La 4f": 0.11, "Pt 5d": 0.15}}, "structure": {"cell": {"a": 4.999, "b": 9.147, "c": 7.505}, "sites": [["Ca", "2a", 0, 0.0863, 0], ["La", "2a", 0, 0.3373, 0.3607], ["La", "2b", 0.5, 0.1573, 0.6505], ["La", "2b", 0.5, 0.4102, 0.0027], ["Pt", "2a", 0, 0.3394, 0.753], ["Pt", "2b", 0.5, 0.1687, 0.2517]], "relaxed_in": "r²SCAN", "starting_structure": "a calculated one from the Alexandria database"}, "ground_state": {"method": "r²SCAN", "program": "our DFT code", "energy_above_hull_meV_per_atom": 27, "magnetic_order": "none"}, "notes_on_the_results": {"notes": ["Within 1.5 eV of the Fermi level the density of states, per eV and atom and averaged over about 0.1 eV, is highest (1.90) at the upper end of that range. Within 1.5 eV of the Fermi level it is lowest (0.55) at −0.80 eV."]}, "run_times": {"this_property": ["Our DFT code, r²SCAN single point with density of states, 2 runs (12 atoms, 140 k-points, 819-point k-mesh for the density of states): 78 to 79 s each on 16 vCPUs (AMD EPYC).", "Of these, the runs added for the analysis of the shells (methods run: r²SCAN) used 21 vCPU-minutes.", "Of these, the runs added for the analysis of the Fermi level (methods run: r²SCAN) used 21 vCPU-minutes.", "A calculation may also rest on runs that weren't added for it."]}}